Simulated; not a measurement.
{"material": "P3₂21 SiO₂(01-11) on P6₃/mmc Ti(10-10)", "what": "A dielectric film's permittivity, and the inverse capacitance of its ideal interface, calculated in r²SCAN+rVV10", "check_against_measurements": "The interface capacitance from this method failed its check against measurements, so it is only an ideal, abrupt interface's and shouldn't be taken for a real device's. On six measured capacitors it did worse than guessing, being about 60 m²/F too low for two of amorphous Al₂O₃, for which sapphire stood in, and from 7 too low to 9 too high for the others. The permittivities were far better than guessing, but also missed the bars that were set beforehand: the static one through a few crystals with soft modes, and the electronic one narrowly.", "cell": {"method": "Both lattices are from r²SCAN+rVV10 in VASP, and the electrode is strained to fit the film. This is the pair's smallest fit, whose faces needn't be those that would grow. The learned potential PET-MAD, with D3's dispersion, relaxed 32 placings and chose the endings and how the two lie. r²SCAN+rVV10 in our DFT code then relaxed the stack to 0.01 eV/Å, within any symmetry that it nearly had, and with the electrode's last 3 Å held where that potential left it. The DFT runs have no spin. It wasn't searched for unstable modes, and nothing tests whether the two would react.", "film": {"bulk_lattice_lengths_A": [4.874, 4.874, 5.383], "atoms": 126, "thickness_between_outer_atoms_A": 22.0, "plane_at_the_interface_before_relaxing": "2 O"}, "electrode": {"bulk_lattice_lengths_A": [2.93, 2.93, 4.638], "atoms": 40, "thickness_between_outer_atoms_A": 8.8, "plane_at_the_interface_before_relaxing": "5 Ti", "strain_in_the_plane": "+1.1% and −2.9%"}, "shortest_distance_across": "2.04 Å, from the electrode's Ti to the film's O"}, "definitions": "The permittivity is along the film's normal. For a film of thickness t, 1/C per area is t/(ε ε₀) plus this one interface's inverse capacitance, and a capacitor's other interface adds its own. t counts from where the film would begin if all its atoms had the density of its middle, and each Å by which that plane is moved into the film adds 11.29/ε m²/F. A negative value only means that the film acts thinner than t. The added oxide thickness is the same quantity in Å of SiO₂. The electrode's imperfect screening is included. A small part of that, the Fermi level's rise within its bands, was worked out from its levels outside the program. Here t counts from 0.54 Å above the electrode's highest atom. Our DFT code's own output counts t from the input's dielectric_boundary, midway between the two sides, and lacks that small part, so it prints another value.", "with_relaxed_ions": {"method": "r²SCAN+rVV10, on 4×3 k-points with 0.15 eV of Gaussian smearing. A charged sheet over the film draws in 3×10¹² electrons per cm², and the values come from a straight line through the potential's change in the film. The ions relax in its field, at 0 K, with the film free along its normal and in shear but clamped in its plane. Constant forces cancel those that the first relaxation left.", "program": "Our DFT code (PAW, 500 eV)", "known_error": "The permittivity was a median of 4% from measurements at room temperature, on 39 crystals, but four of the five measured above 30 came out 18 to 110% too high. The inverse capacitance failed its check, and in trials on about 40 stacks a thicker film, a tighter relaxation or an electrode's finer k-mesh moved it by up to 0.8 m²/F, but for one that then fell into another structure.", "warnings": ["Some of these results are doubtful; see the notes after them."], "errors_from_the_lines_bend_and_any_leak_alone": {"permittivity": 0.1, "inverse_capacitance_m2_per_F": 0.8}, "static_permittivity": 4.67, "inverse_interface_capacitance_m2_per_F": -1.8, "added_oxide_thickness_A": -0.6, "notes_on_the_results": {"warnings": ["The gate stack's results may be inaccurate because the permittivity varies by 2.7% near the middle of the film. Use a thicker film of one material."]}}, "with_frozen_ions": {"method": "r²SCAN+rVV10, on 4×3 k-points with 0.15 eV of Gaussian smearing. A charged sheet over the film draws in 3×10¹² electrons per cm², and the values come from a straight line through the potential's change in the film. The ions are frozen.", "program": "Our DFT code (PAW, 500 eV)", "known_error": "The permittivity was 5% too high on average, against 36 measured crystals. This inverse capacitance wasn't compared with measurements. A k-mesh twice as fine moved it by up to 0.3 m²/F on ten electrodes. VASP repeated it within 0.5 on five of the six stacks that had a value in both codes.", "errors_from_the_lines_bend_and_any_leak_alone": {"permittivity": 0.02, "inverse_capacitance_m2_per_F": 0.5}, "electronic_permittivity": 2.46, "inverse_interface_capacitance_m2_per_F": -1.6, "added_oxide_thickness_A": -0.6}, "bulk_crystal": {"method": "The dielectric response of the film's bulk crystal in r²SCAN+rVV10, along the film's normal, at 0 K and in a fixed cell", "program": "our DFT code", "known_error": "Against measurements, the electronic value was 5% too high on average (41 crystals). The static one was a median of 5% off (43), but up to 60% too high where a mode is soft, and over three times too high in rutile.", "pressure_at_this_lattice_GPa": -0.2, "static_permittivity": 4.59, "electronic_permittivity": 2.44}, "structure": {"about": "As relaxed above. The first 126 atoms are the film's.", "cell_in_the_plane_A": [[-2.437, 6.84], [-9.748, 0.0]], "symbols": "O Si O O Si O O Si O O Si O O Si O O Si O O Si O O Si O O Si O O Si O O Si O O Si O O Si O O Si O O Si O O Si O O Si O O Si O O Si O O Si O O Si O O Si O O Si O O Si O O Si O O Si O O Si O O Si O O Si O O Si O O Si O O Si O O Si O O Si O O Si O O Si O O Si O O Si O O Si O O Si O O Si O O Si O Ti Ti Ti Ti Ti Ti Ti Ti Ti Ti Ti Ti Ti Ti Ti Ti Ti Ti Ti Ti Ti Ti Ti Ti Ti Ti Ti Ti Ti Ti Ti Ti Ti Ti Ti Ti Ti Ti Ti Ti", "positions_A": "-1.08 1.41 37.58; -3.37 3.29 35.83; -10.25 6.23 36.91; -2.41 4.36 36.48; -1.98 0.71 36.58; -9.74 3.74 35.93; -3.09 1.75 35.78; -10.74 5.01 36.04; -1.23 0.11 35.18; -10.95 5.41 34.46; -1.16 0.57 33.67; -3.05 3.58 33.86; -9.90 1.84 33.46; -2.15 4.93 33.28; -2.54 1.06 32.99; -8.00 6.11 32.80; -3.59 2.26 32.92; -11.05 4.45 32.01; -3.69 2.77 31.39; -10.91 4.91 30.45; -0.58 1.07 30.41; -9.91 6.18 30.28; -9.43 2.37 30.07; -2.60 5.32 29.87; -10.37 3.62 29.66; -8.47 6.58 29.68; -3.58 2.06 28.83; -8.56 6.90 28.09; -3.59 2.37 27.23; -10.39 5.34 27.08; -2.64 3.65 26.93; -9.45 6.62 26.79; -9.94 2.74 26.71; -3.07 1.06 26.46; -10.92 3.98 26.38; -8.50 6.35 25.51; -10.95 4.21 24.78; -8.47 6.59 23.92; -3.10 2.71 23.75; -0.17 1.05 23.56; -2.14 3.98 23.49; -9.94 6.93 23.35; -7.92 5.26 23.20; -3.61 1.36 23.02; -1.20 3.70 22.22; -3.65 1.57 21.42; -10.92 3.97 20.63; -8.05 6.98 20.40; -9.98 5.25 20.34; -9.35 1.43 20.14; -2.65 4.31 20.07; -10.35 2.66 19.90; -8.51 5.57 19.77; -3.76 1.07 18.83; -8.59 5.64 18.15; -3.40 1.09 17.27; -10.55 4.10 17.05; -2.05 1.91 17.06; -9.55 5.34 16.88; -9.35 1.91 16.26; -10.37 6.75 16.65; -1.14 2.80 15.96; -8.60 5.04 15.59; -5.95 1.40 37.58; -8.24 3.29 35.83; -5.37 6.23 36.91; -7.28 4.37 36.48; -6.86 0.71 36.58; -4.86 3.74 35.93; -7.96 1.75 35.78; -5.86 5.01 36.05; -6.11 0.11 35.18; -6.07 5.42 34.46; -6.04 0.57 33.67; -7.92 3.58 33.86; -5.02 1.84 33.47; -7.02 4.93 33.28; -7.42 1.06 32.99; -3.13 6.11 32.80; -8.46 2.26 32.92; -6.17 4.46 32.01; -8.56 2.77 31.39; -6.04 4.92 30.45; -5.47 1.07 30.41; -5.04 6.18 30.28; -4.56 2.37 30.08; -7.48 5.32 29.87; -5.49 3.62 29.66; -3.59 6.59 29.67; -8.45 2.07 28.82; -3.66 6.92 28.09; -8.46 2.39 27.23; -5.47 5.33 27.10; -7.51 3.66 26.93; -4.56 6.63 26.78; -5.08 2.72 26.71; -7.94 1.07 26.46; -6.02 3.99 26.39; -3.60 6.39 25.51; -6.04 4.26 24.80; -3.57 6.64 23.91; -7.87 2.69 23.76; -5.08 1.01 23.59; -6.95 3.99 23.50; -5.05 6.97 23.36; -3.04 5.29 23.20; -8.43 1.37 23.02; -5.97 3.79 22.23; -8.41 1.67 21.43; -5.98 4.07 20.64; -2.90 6.93 20.44; -5.03 5.33 20.28; -4.62 1.39 20.14; -7.48 4.39 20.15; -5.48 2.73 19.90; -3.54 5.62 19.75; -8.40 1.33 18.82; -3.53 5.95 18.17; -8.11 1.44 17.24; -4.81 3.98 17.04; -6.97 2.49 16.79; -4.31 5.49 16.83; -4.59 1.58 16.27; -5.70 6.38 16.71; -5.55 3.01 15.86; -3.35 5.89 15.57; -6.06 2.37 6.00; -3.38 3.04 6.85; -6.55 1.01 8.43; -3.88 1.66 9.34; -6.10 2.40 10.93; -3.42 2.97 11.84; -6.55 0.97 13.38; -3.65 1.82 14.34; -10.45 3.74 6.00; -7.77 4.41 6.85; -1.19 2.38 8.43; -8.28 3.04 9.38; -10.50 3.73 10.92; -7.90 4.44 11.98; -1.12 2.67 13.41; -8.04 3.05 14.77; -5.09 5.11 6.00; -2.41 5.78 6.85; -5.57 3.75 8.43; -2.93 4.45 9.34; -4.99 5.17 11.20; -2.22 5.85 12.04; -5.65 3.62 13.46; -3.09 4.45 14.15; -9.48 6.47 6.00; -4.36 0.31 6.85; -9.96 5.12 8.43; -7.23 5.78 9.43; -9.46 6.58 10.90; -4.35 0.24 12.09; -9.72 5.19 13.79; -6.90 5.75 14.62; -1.68 1.00 6.00; -8.75 1.68 6.85; -4.60 6.49 8.43; -9.23 0.34 9.38; -1.69 0.99 10.99; -8.72 1.76 12.16; -4.35 6.74 13.54; -9.14 0.25 14.68"}, "run_times": ["structure search with the learned potential PET-MAD and D3 (166 atoms): 562 s on 16 vCPUs (Intel Xeon).", "r²SCAN+rVV10 relaxation of the stack in our DFT code (166 atoms): 532 s on 32 vCPUs (AMD EPYC).", "r²SCAN+rVV10 gating of the stack with frozen ions in our DFT code (166 atoms): 552 s on 32 vCPUs (AMD EPYC).", "r²SCAN+rVV10 gating of the stack with relaxed ions in our DFT code (166 atoms): 3,764 s on 60 vCPUs (Intel Xeon).", "r²SCAN+rVV10 dielectric response of the bulk crystal in our DFT code (9 atoms): 28 s on 16 vCPUs (AMD EPYC)."]}